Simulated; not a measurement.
{"formula": "Co4GeB", "space_group": "Pnma", "property": "electric field gradients and quadrupole couplings", "method": {"name": "r²SCAN", "program": "dft", "known_error": "In our tests on 74 crystals, none a known magnet or with a U, 83 quadrupole couplings lay typically 10% from the measured ones, but small ones can be far off, and in four salts with nearly degenerate d orbitals Fe's Mössbauer splittings were mostly 1.6 to 3 times too large."}, "notes": ["The gradients are for atoms at rest. Vzz is the tensor's principal value of largest size. A coupling is the size of eQVzz/h, for the isotope's tabulated quadrupole moment Q (Stone, IAEA, INDC(NDS)-0833, 2021). A site's number counts its element's sites in the structure's order.", "The gradients are those of the magnetic state, whose order, uneven filling of the orbitals or slight distortion can give a site a gradient or an asymmetry that the structure's symmetry forbids. Where it makes a site's atoms differ, the largest is given. An NQR line leaves out the hyperfine field of that order, which would split it.", "The remaining notes are on the crystal's structure and ground state.", "r²SCAN puts the magnetic metals Cr, Fe and Co too low in energy beside many of their compounds, so one that has been made can seem unstable, most of all where that element is among its competing phases.", "r²SCAN can give a metal moments that are too large, or that the real one lacks, and can choose the wrong order."], "caution": "Some of these results are doubtful; see the notes after them.", "values": {"sites": {"Co1": {"Vzz_1e21_V_per_m2": -4.84, "asymmetry": 0.16, "isotope": "59Co", "quadrupole_coupling_size_MHz": 49.2, "highest_NQR_line_MHz": 10.5}, "Co2": {"Vzz_1e21_V_per_m2": -3.14, "asymmetry": 0.76, "isotope": "59Co", "quadrupole_coupling_size_MHz": 31.9, "highest_NQR_line_MHz": 6.42}, "Co3": {"Vzz_1e21_V_per_m2": -4.36, "asymmetry": 0.66, "isotope": "59Co", "quadrupole_coupling_size_MHz": 44.3, "highest_NQR_line_MHz": 9.07}, "Co4": {"Vzz_1e21_V_per_m2": 5.2, "asymmetry": 0.59, "isotope": "59Co", "quadrupole_coupling_size_MHz": 52.8, "highest_NQR_line_MHz": 10.9}, "Ge": {"Vzz_1e21_V_per_m2": 10.2, "asymmetry": 0.97, "isotope": "73Ge", "quadrupole_coupling_size_MHz": 48.3, "highest_NQR_line_MHz": 7.39}, "B": {"Vzz_1e21_V_per_m2": 0.29, "asymmetry": 0.44, "Vzz_axis": "at 90° to its shortest bond (to Co)", "isotope": "11B", "quadrupole_coupling_size_MHz": 0.287, "highest_NQR_line_MHz": 0.148}}}, "structure": {"cell": {"a": 6.102, "b": 2.769, "c": 14.584}, "sites": [["Co", "4c", -0.0004, 0.25, 0.0645], ["Co", "4c", 0.3539, 0.25, 0.962], ["Co", "4c", 0.3775, 0.25, 0.144], ["Co", "4c", 0.4286, 0.25, 0.7062], ["Ge", "4c", 0.2501, 0.25, 0.3153], ["B", "4c", 0.2499, 0.25, 0.5587]], "relaxed_in": "r²SCAN", "starting_structure": "a calculated one from the Alexandria database"}, "ground_state": {"method": "r²SCAN", "program": "dft", "energy_above_hull_meV_per_atom": 83, "magnetic_order": "antiferromagnetic", "kind_of_order_is_decided_in_this_method": false}, "notes_on_the_results": {"notes": ["By Löwdin's projections, B's p orbital along the axis of Vzz holds 0.98 electrons, and the two across it 0.97 each on average. These counts move charge from anions to cations, so they compare only between sites with like neighbours, and to about 0.03 electron. In our tests an imbalance of under 0.2 electron followed the gradient poorly.", "At Co1, Co2, Co3, Co4 and Ge, a coarser mesh of k-points may change the gradient by up to a quarter, or by 0.04 × 10²¹ V/m² where it is small.", "Where the asymmetry is near 1, Vzz's sign and axis say little.", "The remaining notes are on the crystal's structure and ground state.", "The magnetic order is undecided, since the lowest states are too close to rank with confidence."]}, "run_times": {"this_property": ["r²SCAN single point with electric field gradients, 2 runs (24 atoms, spin-polarised): 4.1 min (360 k-points) and 6.7 min (768 k-points) on 16 vCPUs (AMD EPYC).", "r²SCAN single point (24 atoms, 360 k-points, spin-polarised): 4.0 min on 16 vCPUs (AMD EPYC).", "Together these used 4.0 vCPU-hours."]}}